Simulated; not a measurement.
{"formula": "V3WFe2", "space_group": "Cmmm", "property": "Bader charges", "method": {"name": "r²SCAN, with Bader's analysis of the density", "program": "our DFT code", "known_error": "In our tests on over 100 crystals, our DFT code's and VASP's mean charges of an element differed by 0.01 e in the median, and by about 0.3 e at most, in perchlorates, where our DFT code's match a calculation with all the electrons."}, "notes": ["Sites are numbered by element in the order of the structure's list, and are given only where an element's atoms differ by 0.05 e or more.", "A Bader charge is not an oxidation state: in a salt it's usually smaller, and in an alloy it also counts how the atoms share the space.", "Our own script averages the atoms' charges, and gives any maximum of the density on a bond between two like atoms of a non-metal or metalloid to those atoms.", "Electrons between the atoms, as in an electride, count as an atom's unless the density has a maximum there.", "The values leave out spin–orbit coupling.", "The remaining notes are on the crystal's structure and ground state.", "r²SCAN puts the magnetic metals Cr, Fe and Co too low in energy beside many of their compounds, so one that has been made can seem unstable, most of all where that element is among its competing phases.", "r²SCAN can give a metal moments that are too large, or that the real one lacks, and can choose the wrong order."], "structure": {"cell": {"a": 4.234, "b": 12.687, "c": 5.931}, "sites": [["V", "4k", 0, 0, 0.2564], ["V", "8n", 0, 0.3346, 0.2554], ["W", "4i", 0, 0.1642, 0], ["Fe", "2b", 0.5, 0, 0], ["Fe", "2c", 0.5, 0, 0.5], ["Fe", "4j", 0, 0.1666, 0.5]], "relaxed_in": "r²SCAN", "starting_structure": "a guess, made by putting other elements into a known structure and scaling its cell"}, "values": {"mean_charges_e": {"V": 0.78, "W": -0.94, "Fe": -0.69}, "charges_of_unlike_sites_e": {"Fe1": -0.55, "Fe2": -0.84, "Fe3": -0.69}, "mean_basin_volumes_Å3": {"V": 10.5, "W": 19.0, "Fe": 14.5}}, "ground_state": {"method": "r²SCAN", "program": "our DFT code", "energy_above_hull_meV_per_atom": 61, "magnetic_order": "ferrimagnetic"}, "run_times": {"this_property": ["Our DFT code, r²SCAN single point with Bader charges (12 atoms, 540 k-points, spin-polarised): 52 s on 16 vCPUs (Intel Xeon)."]}}